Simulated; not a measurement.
{"formula": "C16H19NO2", "space_group": "P2_1", "property": "band gap", "method": {"name": "HSE06, without phonons or spin–orbit coupling, but for the values that name the coupling", "program": "dft", "known_error": "In our tests on crystals of molecules or rare-gas atoms, HSE06's gap was 2 to 4.6 eV narrower than our G₀W₀'s and 3.8 narrower than one measured band gap, though 0.3 above one edge of absorption."}, "notes": ["Coordinates of k are in the reciprocal axes of the conventional cell."], "values": {"band_gap_eV": 4.92, "gap_type": "direct", "valence_top_at": "zone-boundary point k = (0, 0, 0.5)", "conduction_bottom_at": "zone-boundary point k = (0, 0, 0.5)", "least_direct_gap_eV": 4.92, "band_gap_with_spin_orbit_eV": 4.92}, "structure": {"cell": {"a": 11.228, "b": 5.704, "c": 11.412, "beta": 117.45}, "sites": [["C", "2a", 0.0179, 0.0199, 0.1815], ["C", "2a", 0.0032, 0.3035, 0.881], ["C", "2a", 0.0681, 0.5961, 0.7693], ["C", "2a", 0.1092, 0.1627, 0.8923], ["C", "2a", 0.17, 0.5, 0.4566], ["C", "2a", 0.1764, 0.4589, 0.7832], ["C", "2a", 0.195, 0.2394, 0.8432], ["C", "2a", 0.215, 0.2956, 0.5528], ["C", "2a", 0.2725, 0.5483, 0.4311], ["C", "2a", 0.2809, 0.5583, 0.7483], ["C", "2a", 0.3012, 0.1578, 0.5052], ["C", "2a", 0.31, 0.5108, 0.1428], ["C", "2a", 0.3834, 0.3758, 0.5084], ["C", "2a", 0.4001, 0.6418, 0.8758], ["C", "2a", 0.4341, 0.4537, 0.6564], ["C", "2a", 0.4309, 0.8455, 0.2539], ["H", "2a", 0.063, 0.7449, 0.0797], ["H", "2a", 0.0525, 0.7666, 0.7222], ["H", "2a", 0.0791, 0.6024, 0.4256], ["H", "2a", 0.101, 0.129, 0.191], ["H", "2a", 0.1262, -0.0056, 0.9416], ["H", "2a", 0.1385, 0.2007, 0.5668], ["H", "2a", 0.2445, 0.0887, 0.4059], ["H", "2a", 0.2377, 0.7131, 0.6841], ["H", "2a", 0.2495, 0.5088, 0.1949], ["H", "2a", 0.2815, 0.6973, 0.3771], ["H", "2a", 0.2566, 0.6032, 0.0493], ["H", "2a", 0.2792, 0.1327, 0.853], ["H", "2a", 0.333, 0.3328, 0.1271], ["H", "2a", 0.3592, 0.0206, 0.5744], ["H", "2a", 0.3647, 0.7601, 0.9283], ["H", "2a", 0.4508, 0.6436, 0.664], ["H", "2a", 0.4628, 0.3572, 0.4793], ["H", "2a", 0.4489, 0.4926, 0.9402], ["H", "2a", 0.4735, 0.737, 0.8566], ["O", "2a", 0.3258, 0.9504, 0.2185], ["O", "2a", 0.4377, 0.622, 0.223], ["N", "2a", 0.3237, 0.3812, 0.6831]], "relaxed_in": "r²SCAN+rVV10", "starting_structure": "a measured one from the Crystallography Open Database"}, "ground_state": {"method": "r²SCAN+rVV10", "program": "dft", "energy_above_hull_meV_per_atom": 192, "band_gap_eV": 3.87, "magnetic_order": "none"}, "notes_on_the_results": {"notes": ["Spin–orbit coupling doesn't change the gap in r²SCAN on this structure, and so is taken not to change HSE06's.", "The remaining notes are on the crystal's structure and ground state.", "Its volume ends 5% smaller than in the measured structure from which it began. The calculation leaves out thermal and zero-point expansion."]}, "run_times": {"this_property": ["HSE06 single point with band energies (76 atoms, 12 k-points, bands at 7 k-points): 45 s on 32 vCPUs (Intel Xeon).", "r²SCAN single point, 2 runs (76 atoms): 7 s (16 k-points) and 22 s (64 k-points) on 16 vCPUs (AMD EPYC).", "r²SCAN single point with band energies, 2 runs (76 atoms, 16 k-points): 25 s (bands at 16 k-points) and 84 s (bands at 56 k-points) on 16 vCPUs (Intel Xeon).", "r²SCAN+SOC single point with band energies (76 atoms, 16 k-points, with a search for the band edges over many further k-points): 2.0 min on 16 vCPUs (AMD EPYC).", "Together these used 93 vCPU-minutes.", "Of these, the runs added for a study of the band edges with spin–orbit coupling (methods run: r²SCAN, r²SCAN+SOC) used 69 vCPU-minutes.", "A calculation may also rest on runs that weren't added for it."]}}